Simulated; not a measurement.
{"formula": "Tm(SeO3)F", "space_group": "P2_1/c", "property": "dielectric response", "method": {"name": "r²SCAN perturbation theory, at 0 K", "program": "our DFT code", "known_error": "In our tests against measurements, in r²SCAN, electronic permittivities of main-group and closed-shell compounds were typically 4% too high (65 crystals), and static ones under 20 were 4% off (85, mostly measured at room temperature); in oxides with 4f in the core, three electronic ones were within 7% and four static ones under 30 were 1 to 22% off."}, "notes": ["The indices and the reflectance, at normal incidence, hold well below the gap and above the vibrations, and the polarisability is by Clausius and Mossotti's relation. A single permittivity is a mean over directions, and the single index and the reflectance follow from the mean electronic permittivity. The principal indices are listed lowest first, and the birefringence is their spread.", "Tensors have x along a and y in the plane of a and b, and a Born tensor is that of the atom at its site's listed position, with a row for each direction of the field. An element's sites are numbered in the structure's order.", "The listed frequencies are harmonic, at Γ and transverse, with each degenerate set given once. Stability away from Γ wasn't calculated.", "The remaining notes are on the crystal's structure and ground state.", "Tm is calculated as trivalent, with its 4f electrons held in the core, so their moment and levels are left out. Its PAW file is pslibrary's, regenerated with an added f projector that was set by agreement with VASP.", "Tm's empty 4f level may really lie below the conduction band, and narrow the gap.", "The gap in r²SCAN is usually too narrow, unless a real 4f level lies inside it."], "structure": {"cell": {"a": 6.498, "b": 6.839, "c": 7.062, "beta": 98.35}, "sites": [["Tm", "4e", 0.1368, 0.1415, 0.3249], ["Se", "4e", 0.3534, 0.6193, 0.2902], ["O", "4e", 0.1744, 0.0306, 0.6481], ["O", "4e", 0.1775, 0.6919, 0.7793], ["O", "4e", 0.4814, 0.185, 0.3612], ["F", "4e", 0.162, 0.1194, 0.0258]], "relaxed_in": "r²SCAN", "starting_structure": "a calculated one from the Materials Project"}, "values": {"static_permittivity": 10.5, "electronic_permittivity": 3.42, "ionic_permittivity": 7.12, "refractive_index": 1.85, "principal_refractive_indices": [1.776, 1.845, 1.923], "birefringence": 0.147, "reflectance_below_the_gap": 0.089, "electronic_polarisability_Å3_per_formula_unit": 8.27, "static_permittivity_tensor": [[11.9, 0, 0.06], [0, 11.9, 0], [0.06, 0, 7.87]], "electronic_permittivity_tensor": [[3.69, 0, -0.08], [0, 3.4, 0], [-0.08, 0, 3.17]], "born_charges_e": [{"site": "Tm", "mean": 4.02, "tensor": [[4.42, 0.01, 0.07], [0.06, 3.86, -0.22], [-0.23, 0.24, 3.78]]}, {"site": "Se", "mean": 2.95, "tensor": [[3.51, 0.11, -0.38], [0.3, 2.92, 0.29], [-0.2, 0.35, 2.43]]}, {"site": "O1", "mean": -1.94, "tensor": [[-2.02, 0.16, -0.49], [0.69, -1.92, 0.74], [-0.34, 0.31, -1.88]]}, {"site": "O2", "mean": -1.79, "tensor": [[-2.08, -0.59, -0.29], [-0.68, -2.37, 0.04], [0.12, 0.46, -0.92]]}, {"site": "O3", "mean": -1.81, "tensor": [[-2.85, 0.35, 0.91], [0.19, -1.12, -0.34], [0.36, -0.3, -1.46]]}, {"site": "F", "mean": -1.43, "tensor": [[-0.99, 0.04, 0.18], [0.07, -1.36, 0.26], [0.28, 0.12, -1.95]]}], "infrared_active_frequencies_cm-1": [92, 109, 109, 115, 121, 139, 143, 154, 178, 179, 200, 209, 216, 247, 255, 279, 286, 315, 340, 341, 378, 403, 432, 446, 476, 480, 489, 644, 684, 742, 749, 818, 823], "permittivity_that_each_adds": [0.07, 0.45, 0.11, 1.11, 0.73, 0.41, 0.27, 0.05, 0.0, 0.15, 0.0, 0.0, 1.03, 0.38, 0.14, 0.14, 0.07, 0.1, 0.22, 0.03, 0.07, 0.48, 0.0, 0.16, 0.01, 0.19, 0.14, 0.22, 0.06, 0.02, 0.23, 0.07, 0.02], "other_optical_frequencies_cm-1": [63, 76, 98, 104, 109, 120, 123, 133, 149, 167, 175, 193, 208, 210, 218, 231, 242, 269, 277, 288, 327, 357, 364, 386, 407, 439, 449, 477, 483, 491, 650, 686, 751, 760, 825, 842], "highest_polar_longitudinal_frequency_cm-1": 876}, "ground_state": {"method": "r²SCAN", "program": "our DFT code", "energy_above_hull_meV_per_atom": 0, "magnetic_order_without_4f_moments": "none"}, "notes_on_the_results": {"notes": ["Of the 7.12 that the ions add to the mean permittivity, 1.11 comes from the vibration at 115 cm⁻¹ (kinetic energy 51% O, 35% F and 12% Tm), 1.03 from that at 216 cm⁻¹ (40% Tm, 33% Se and 26% O) and 0.73 from that at 121 cm⁻¹ (37% Tm, 37% Se, 15% O and 12% F). The lowest vibration that adds 0.1 or more is at 109 cm⁻¹ (58% Tm, 28% Se and 11% O), and adds 0.45. The polar vibrations' mean frequency, weighted by what each adds and taken over inverse squares, is 163 cm⁻¹.", "The lowest optical vibration's kinetic energy is 57% Tm, 30% Se and 12% O, and the highest one's 88% O and 12% Se.", "The structure's symmetry forbids piezoelectricity."]}, "run_times": {"this_property": ["Our DFT code, r²SCAN DFPT Γ-point phonons, permittivity and Born charges with their ground state (24 atoms, 36 k-points): 8.1 min on 16 vCPUs (AMD EPYC)."]}}